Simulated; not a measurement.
{"formula": "Nb6VSn", "space_group": "Cmmm", "property": "plasma frequency and Fermi velocity", "method": {"name": "r²SCAN", "program": "The DFT code and BoltzTraP2 26.3.1", "known_error": "In our tests on 28 metals, its plasma frequencies missed the measured ones by 13% in the median and were mostly too high, most of all in the magnets Fe and FeSn, at 1.7 and 2.6 times the measured."}, "notes": ["BoltzTraP2 interpolated the bands from 622 irreducible k-points. The sums over the Fermi surface are at 300 K, without spin–orbit coupling. The plasma frequency is Drude's, unscreened. All electrons are taken to have one mean free path λ, which isn't calculated. Correlations that make electrons heavier are left out."], "structure": {"cell": {"a": 6.759, "b": 9.277, "c": 4.548}, "sites": [["Nb", "4e", 0.25, 0.25, 0], ["Nb", "4h", 0.2171, 0, 0.5], ["Nb", "4j", 0, 0.2602, 0.5], ["V", "2a", 0, 0, 0], ["Sn", "2b", 0.5, 0, 0]], "relaxed_in": "r²SCAN", "starting_structure": "a calculated one from the Alexandria database"}, "values": {"plasma_frequency_eV": 3.3, "rms_fermi_velocity_1e5_m_per_s": 3.04, "resistivity_times_mean_free_path_1e-16_ohm_m2": 15.2, "lowest_plasma_frequency_eV": 2.89, "highest_plasma_frequency_eV": 3.95, "resistivity_times_mean_free_path_along_best_axis_1e-16_ohm_m2": 11.1, "resistivity_times_mean_free_path_along_worst_axis_1e-16_ohm_m2": 19.5}, "ground_state": {"method": "r²SCAN", "program": "dft", "energy_above_hull_meV_per_atom": 62, "magnetic_order": "none"}, "notes_on_the_results": {"notes": ["The plasma frequency is 3.95 eV along a, 2.95 along b and 2.89 along c, with a root mean square of 3.30. On their own k-mesh, these sums have 0.80 states per eV and atom at the Fermi level.", "The resistivity times λ is 11.1 × 10⁻¹⁶ Ω m² along a, 18.0 along b and 19.5 along c, with a harmonic mean of 15.2."]}, "run_times": {"this_property": ["r²SCAN single point with band energies (8 atoms, 288 k-points, bands at 96 k-points): 26 s on 4 vCPUs (Intel Xeon).", "r²SCAN single point with band energies, 4 runs (8 atoms, 288 k-points): from 10 s (bands at 237 k-points) to 23 s (bands at 320 k-points) on 16 vCPUs (Intel Xeon), summing to 62 s.", "BoltzTraP2, band interpolation and Boltzmann transport, 3 runs (8 atoms): from 3 s (7 bands, 96 irreducible k-points) to 5 s (8 bands, 622 irreducible k-points) on 4 vCPUs (Intel Xeon), summing to 12 s.", "Together these used 19 vCPU-minutes."]}}